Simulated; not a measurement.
{"formula": "LaSbS2Br2", "space_group": "P2_1/c", "property": "point defect", "of": {"defect": "Sb vacancy", "site": ["Sb", "4e", 0.2277, 0.6584, 0.9462]}, "method": {"name": "HSE06 supercell at one k-point, with the atoms held where r²SCAN+rVV10 left them after a search in PBEsol, and corrected for its size", "program": "VASP 6.6.1, with our DFT code for the band gap and the permittivities, and pydefect 0.10.1 for the correction"}, "notes": ["Charges from +1 to −3 were calculated, in a supercell of 96 atoms whose images lie 12.7 Å apart. There, at one mean-value k-point, away from Γ, VASP relaxed 32 defect structures with PBEsol, and then, with r²SCAN+rVV10, the best at each charge that the defect held. A relaxation stops, often at its first step in the second functional, once it is predicted to gain under 4 meV more in the first or 8 meV in the second, and that gain is counted. One that runs out of steps may have up to 50 meV left. The size correction (after Kumagai and Oba) uses a static permittivity of 9.7 to 13.4 by axis. Of two sites it is on the one that is lowest at a charge of −3, by 0.48 eV in PBEsol. Its other charges were started only there, and on another site its levels may differ.", "At a charge of −1 or above, the vacancy's holes can bond the anions around it in many ways. So further starting structures brought those anions together, or moved one towards the empty site. The most promising new structures, if any, were also relaxed in r²SCAN+rVV10, and count where it finds them clearly lower. A still lower one isn't ruled out.", "Only the nearest neighbours are listed, so longer bonds may be left out.", "The remaining notes are on the crystal's structure and ground state.", "The gap in r²SCAN+rVV10 is typically 20 to 30% too narrow, by our tests."], "caution": "Some of these results are doubtful; see the notes after them.", "values": {"host_band_gap_eV": 2.99, "stable_charges": [1, -1, -3], "transition_levels": [{"charges": "+1/-1", "above_valence_band_eV": 1.01, "below_conduction_band_eV": 1.98}, {"charges": "-1/-3", "above_valence_band_eV": 2.33, "below_conduction_band_eV": 0.66}]}, "structure": {"cell": {"a": 8.796, "b": 9.226, "c": 17.235, "beta": 104.43}, "sites": [["La", "4e", 0.1125, 0.1307, 0.2354], ["La", "4e", 0.3775, 0.6239, 0.256], ["Sb", "4e", 0.2277, 0.6584, 0.9462], ["Sb", "4e", 0.2328, 0.0464, 0.9569], ["S", "4e", 0.0287, 0.6498, 0.4492], ["S", "4e", 0.1613, 0.6699, 0.8017], ["S", "4e", 0.1644, 0.0703, 0.8121], ["S", "4e", 0.4262, 0.6481, 0.4483], ["Br", "4e", 0.0532, 0.617, 0.1261], ["Br", "4e", 0.3375, 0.5668, 0.6573], ["Br", "4e", 0.3419, 0.1801, 0.6647], ["Br", "4e", 0.4223, 0.1208, 0.3685]], "relaxed_in": "r²SCAN+rVV10", "starting_structure": "a measured one from the Crystallography Open Database"}, "ground_state": {"method": "r²SCAN+rVV10", "program": "our DFT code", "energy_above_hull_meV_per_atom": 0, "magnetic_order": "none"}, "notes_on_the_results": {"notes": ["VASP then ran HSE06 on six of the defect's structures and on the perfect cell, with the atoms held. Those are the states that were stable in r²SCAN or might become so, and the hybrid hasn't tested any other charge. The valence-band top is the perfect cell's highest level, moved by r²SCAN's step from its k-point to the true top, and the gap of 3.0 eV is HSE06's by our DFT code. These values leave out spin–orbit coupling, which narrows the ground state's gap by 0.07 eV.", "A hybrid can put a charge's structures and spins in another order than r²SCAN+rVV10 does, and tends to favour bonds between anions. So any other one that r²SCAN+rVV10 had relaxed was to be repeated too, if by r²SCAN+rVV10's differences of energy it would come within 0.2 eV of being stable in HSE06, or within 0.8 eV where it has more such bonds than r²SCAN+rVV10's choice. That added two runs, at a charge of +1 and 0. For the charge of +1, another structure lies 0.03 eV below the first one that HSE06 ran, and takes its place. r²SCAN+rVV10 had put it about as low as its own choice.", "As the Fermi level rises through the gap, the defect's charge goes from +1 to −1, then −3. (+1/−1) lies 1.01 eV above the valence-band top and 1.98 eV below the conduction-band bottom. It takes more than one electron at once (negative U), and there the charge 0 lies 0.54 eV higher. (−1/−3) lies 2.33 eV above the valence-band top and 0.66 eV below the conduction-band bottom. It takes more than one electron at once (negative U), and there the charge −2 lies 0.50 eV higher.", "Counting from the valence-band top, the study from r²SCAN+rVV10's energies, in the same gap, has (+1/−1) at 0.94 eV; (−1/−3) at 2.14 eV.", "At a charge of −3, its 3 nearest S (at first 2.41 to 2.50 Å away) move by up to 0.1 Å outwards and 0.1 Å inwards. At a charge of −1, one S atom nearby moves 1.2 Å towards the site, and then has 1 S at 2.06 Å. At a charge of +1, one S atom nearby moves 2.1 Å, into the empty site, and then has 2 S at 2.02 to 2.09 Å.", "HSE06 often makes so wide a gap too narrow, by a few tenths of an eV or, in the widest, by over 2 eV, so levels may lie further from one edge or both than is given, and one just inside the true gap may be missed."], "on_the_method": {"known_error": "This sort of defect wasn't checked systematically, but donors' levels deeper than 0.1 eV were 0.3 eV from measured ones on average, and anion vacancies' 0.5 eV."}}, "run_times": {"this_property": ["Our DFT code, r²SCAN single point, 2 runs (48 atoms): 24 s (36 k-points) and 37 s (12 k-points) on 16 vCPUs.", "Our DFT code, r²SCAN single point with band energies, 2 runs (48 atoms, 12 k-points): 36 s (bands at 38 k-points) and 37 s (bands at 37 k-points) on 16 vCPUs (AMD EPYC).", "Our DFT code, HSE06 single point with band energies (48 atoms, 4 k-points, bands at 3 k-points): 15 min on 32 vCPUs (Intel Xeon).", "Our DFT code, r²SCAN single point with band energies (48 atoms, 16 k-points, bands at 4 k-points): 39 s on 16 vCPUs (Intel Xeon).", "Our DFT code, r²SCAN DFPT Γ-point phonons, permittivity and Born charges with their ground state (48 atoms, 12 k-points, further k-points of its own for the field's response): 15 min on 16 vCPUs (Intel Xeon).", "pydefect, finite-size charge corrections, 48 runs: 2 to 13 s each on 4 vCPUs (AMD EPYC), summing to 2.5 min.", "Its runs, timed or not, include those on the perfect crystal, and the semilocal search for the defect's structures."]}}